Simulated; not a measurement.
{"fragment": "C2H4", "formula": "C2H4", "covered_by": "CN*, 4 in the cell, or 4.3 a nm²", "face": "NiAl(110)", "about": "Part of a network of reactions for the thermal atomic layer deposition of NiAl on itself. The slab was cut from the crystal at rev-vdW-DF2's lattice (a = 2.881 Å), and is 6.2 Å thick, with its lowest 50% of atoms held and Al and Ni outermost. In rev-vdW-DF2 it had the lowest surface energy of 8 endings of 5 low-index faces that aren't polar, each in its smallest cell, at chemical potentials midway between those of the film's equilibria with its two neighbouring solids. In rev-vdW-DF2's tests of this slab with Cl, CO and an adatom, a finer k-mesh than the energies' moved an energy of adsorption by up to 0.02 eV (1.2%), a wider cell (where the site was the same) by 0.01 eV (1.1%), and more held layers by 0.04 eV (2.9%), where the percentages are of those energies' mean size.", "method": "Plane-wave PAW DFT in our DFT code. rev-vdW-DF2 made the structures and vibrations, from starts that learned potentials proposed, and r²SCAN+rVV10, optB88-vdW and RPBE are single points on those structures. optB88-vdW is close kin to rev-vdW-DF2, so their agreement shows little. RPBE has no dispersion, so it binds large fragments too weakly, to the slab and to each other. A star marks what is adsorbed. Energies are electronic, with no zero-point energy unless they say so. PET-MAD ran with D3 dispersion. The slab is Al32Ni32, with its lowest 32 atoms held, in a cell of 0.94 nm² by 22.5 Å, with a dipole correction. Its k-mesh is 2×2 shifted for structures and 3×3 for energies, which are extrapolated from a Gaussian smearing of 0.2 eV. Each energy had a search for lower electronic states. rev-vdW-DF2's also tested for a magnet, and the other methods have spin only where it found one. In a bond or a structure the slab's atoms are marked (s) and the layer's (l), and z is from the slab's highest atom under the layer alone. Atoms count as bonded within 1.22 times the sum of their covalent radii plus 0.1 Å, and hollows of different stacking aren't told apart. Wavenumbers are with the slab held still, so by the reduced mass the stretch of a bond to one of its atoms is too low, by up to about half where that atom is much the lighter. The layer is held still too, so the stretch of a heavy atom's bond to one of its light atoms can be several times too low. The layer's copies are spectators, and whatever the equation names is added to them. Every structure has that same count, which stay whole on the slab but are arranged anew, and its energy is taken against the layer alone, as its own search arranged it, which needn't be the lowest way. What is added can squeeze the spectators into the rest of a small cell, which can cost more than on a wide face at this coverage. Only a metal atom that is added, bare or in a complex, may bond to spectators, and not if one of its ligands is their like. Any other bond to one counts as another species, and so as another step. Whether such a layer would form, or last at a process's temperature, isn't tested here.", "the_layer_alone_in_rev-vdW-DF2": {"copies_by_their_bonds": {"C to 1 Al and 2 Ni; N to 1 Al and 2 Ni": 4}}, "known_errors": ["Against 9 binding energies of H, O and small molecules on Ru, Rh and Ir, derived from measurements, the mean absolute error was 0.33 eV (29% of the mean size) in rev-vdW-DF2, 0.49 (43%) in r²SCAN+rVV10, 0.33 (29%) in optB88-vdW and 0.29 (25%) in RPBE. In rev-vdW-DF2, all of them were too strong. RPBE's error is mostly that of NH₃ and two alkanes, which it binds too weakly or not at all. In rev-vdW-DF2, 7 differences between them of over 0.2 eV (0.61 on average) were 25% off, and 100% had the right sign. So rev-vdW-DF2 missed our pass mark (0.2 eV and 25%, with differences under 50% off and 85% right in sign). Trends between faces are barely tested. No measured case had a halogen, a precursor or a large ligand, or was on Mo or a compound.", "That check is of clean faces. Among spectators only two values were checked, water's binding among O on Ru and CO's barrier to burning among O on Rh (with 0.44 of a layer, against the measured 0.5), and the mean absolute error was 0.18 eV (20% of the mean size) in rev-vdW-DF2, 0.33 (37%) in r²SCAN+rVV10, 0.18 (21%) in optB88-vdW and 0.27 (30%) in RPBE. These are too few for a pass.", "A lower arrangement may exist. A fragment that is no step's reactant has seldom had such a start.", "Of 161 random states and tops on covered faces, a search twice as long from another seed found one lower by over 0.1 eV for 29 (18%), by 1.12 eV at most, and only a higher one for 25. It found one for 1 of the 2 that had none.", "In 14 random cases with no spin in the narrower cells, VASP's r²SCAN+rVV10 gave the saddles' heights over their two ends within 0.008 eV of this program's on average (1.0% of their mean size), and 0.04 eV at worst."], "search": "The learned potential PET-MAD relaxed 72 starts, and then 32 changes to the lowest. Another learned potential relaxed the lowest again. DFT relaxed 5 of the proposed structures.", "reaction": "C2H4(g) → C2H4*", "its_energy_eV": {"covered": {"rev-vdW-DF2": -0.6, "r²SCAN+rVV10": -0.69, "optB88-vdW": -0.62, "RPBE": 0.1, "range": "0.79 eV, 157% of their mean size (0.09 eV without RPBE)", "signs": "differ, but only by RPBE's"}, "clean": {"rev-vdW-DF2": -0.49, "r²SCAN+rVV10": -0.65, "optB88-vdW": -0.44, "RPBE": 0.11}}, "rise_from_the_clean_face_eV": {"rev-vdW-DF2": -0.11, "r²SCAN+rVV10": -0.04, "optB88-vdW": -0.18, "RPBE": -0.01, "range": "0.17 eV, of values near zero (0.14 eV without RPBE)", "signs": "too near zero to tell"}, "in_rev-vdW-DF2": {"bonded": "C to 1 Ni (×2)", "bonded_on_the_clean_face": "C to 1 Ni (×2)", "bonds_to_the_slab_Å": {"C1–Ni(s)": [2.12], "C4–Ni(s)": [2.08]}, "own_bonds_Å": {"C1–H2": 1.09, "C1–H3": 1.1, "C1–C4": 1.42, "C4–H5": 1.09, "C4–H6": 1.09}, "bader_charge_e": -0.17, "bader_charges_e": {"C1": -0.21, "H2": 0.05, "H3": 0.06, "C4": -0.17, "H5": 0.07, "H6": 0.03}, "work_function_eV": {"the_layer_alone": 4.91, "with_it": 4.8}, "wavenumbers_cm-1": "100 133 179 277 429 696 838 866 917 962 1159 1194 1396 1451 3007 3014 3096 3114", "to_the_nearest_spectators_Å": ["H3–N(l) 2.41", "H2–N(l) 2.62", "H6–C(l) 2.74"], "structure_Å": "C1 0.00 0.00 2.08; H2 -0.30 -1.02 2.30; H3 -0.72 0.77 2.38; C4 1.38 0.34 2.13; H5 1.65 1.36 2.43; H6 2.09 -0.43 2.43; Ni(s) 0.82 0.23 0.14; N(l) -0.28 3.12 2.08; N(l) -1.99 -2.82 1.41; C(l) 4.53 -0.50 1.19"}, "run_times": ["a search for a fragment's layers with the learned potential PET-MAD (96 atoms): 3,418 s on 16 vCPUs (AMD EPYC).", "anneals by molecular dynamics, and relaxations with a learned potential, and not DFT (72 atoms): 94 s on one shared H100.", "relaxations with a learned potential, and not DFT, 2 runs (72 to 78 atoms): 1 to 3 s each on one shared H100.", "rev-vdW-DF2 relaxation of a slab in our DFT code, 10 runs (72 to 78 atoms): 33 to 173 s each on 16 vCPUs (AMD EPYC, Intel Xeon).", "rev-vdW-DF2 single point on a slab in our DFT code, with a search for lower electronic states, 3 runs (72 to 78 atoms): 22 to 561 s each on 16 vCPUs (AMD EPYC, Intel Xeon).", "a search for a fragment's poses with the learned potential PET-MAD (70 atoms): 107 s on 16 vCPUs (AMD EPYC).", "a search for a fragment's poses among spectators with the learned potential PET-MAD (78 atoms): 244 s on 16 vCPUs (Intel Xeon).", "r²SCAN+rVV10 single point on a slab in our DFT code, with a search for lower electronic states, 2 runs (72 to 78 atoms): 76 to 220 s each on 16 vCPUs (AMD EPYC, Intel Xeon).", "optB88-vdW single point on a slab in our DFT code, with a search for lower electronic states, 2 runs (72 to 78 atoms): 25 to 70 s each on 16 vCPUs (AMD EPYC, Intel Xeon).", "RPBE single point on a slab in our DFT code, with a search for lower electronic states, 2 runs (72 to 78 atoms): 21 to 33 s each on 16 vCPUs (AMD EPYC).", "rev-vdW-DF2 force constants of an adsorbate by finite differences in our DFT code (78 atoms): 323 s on 16 vCPUs (AMD EPYC)."]}